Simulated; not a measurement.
{"formula": "PON", "space_group": "Cc", "property": "Seebeck coefficient against doping and temperature", "of": {"carriers": "holes"}, "method": {"name": "Boltzmann equation at a constant relaxation time, on r²SCAN's bands with spin–orbit coupling", "program": "The DFT code and BoltzTraP2 26.3.1", "known_error": "In our only tests with gaps over 1 eV in r²SCAN, on three oxides and TiCoSb, whose gaps reach 2.2 eV, it fell short of all 14 measured coefficients, typically by a third."}, "notes": ["BoltzTraP2 interpolated the bands from 307 k-points that symmetry leaves distinct, and misses further points near the edges by about 1 meV.", "Each mass is that of one parabolic band with as many holes and the same conductivity or Seebeck coefficient.", "The values without an axis are for grains of all orientations side by side. In so low a symmetry the axes are the conductivity's principal ones, which are found anew at each doping and temperature.", "While one sign of carrier conducts, the coefficient depends on how the relaxation time changes with energy, and not on its length. The second set of values has scattering in proportion to the density of states, which in doped crystals missed measurements by more, nearly always falling short, and sometimes had the wrong sign.", "Doping only moves the Fermi level in the static crystal's bands, which is crude at 10²¹ per cm³. Phonon drag and polarons are left out, and whether the crystal can be so doped or so heated isn't calculated.", "The remaining notes are on the crystal's structure and ground state.", "The gap in r²SCAN is typically 20 to 30% too narrow, by our tests."], "values": {"net_doping_per_cm3": [1e+18, 1e+19, 1e+20, 1e+21], "seebeck_coefficient_microvolt_per_K": {"300 K": [577, 380, 194, 83], "600 K": [695, 498, 305, 147], "900 K": [764, 566, 370, 190]}, "seebeck_coefficient_with_scattering_by_density_of_states_microvolt_per_K": {"300 K": [516, 320, 137, 9], "600 K": [610, 412, 219, 64], "900 K": [675, 477, 282, 111]}, "seebeck_coefficient_by_axis_microvolt_per_K": {"best conducting": {"300 K": [581, 384, 198, 88], "600 K": [702, 505, 312, 153], "900 K": [772, 574, 378, 197]}, "second": {"300 K": [568, 371, 184, 68], "600 K": [675, 477, 284, 128], "900 K": [743, 545, 349, 173]}, "third": {"300 K": [571, 374, 187, 65], "600 K": [674, 476, 282, 120], "900 K": [734, 536, 340, 158]}}, "conductivity_over_relaxation_time_1e18_per_ohm_m_s": {"300 K": [0.02, 0.19, 1.9, 16], "600 K": [0.017, 0.17, 1.7, 14], "900 K": [0.014, 0.14, 1.4, 13]}, "conductivity_over_relaxation_time_by_axis_1e18_per_ohm_m_s": {"best conducting": {"300 K": [0.042, 0.42, 4.1, 36], "600 K": [0.038, 0.38, 3.7, 34], "900 K": [0.033, 0.33, 3.3, 31]}, "second": {"300 K": [0.011, 0.11, 1.0, 6.8], "600 K": [0.0081, 0.08, 0.78, 6.0], "900 K": [0.0062, 0.062, 0.61, 5.2]}, "third": {"300 K": [0.0063, 0.062, 0.6, 4.2], "600 K": [0.0049, 0.048, 0.47, 3.6], "900 K": [0.0037, 0.037, 0.36, 2.9]}}, "fermi_level_below_the_valence_band_top_eV": {"300 K": [-0.11, -0.05, 0.02, 0.15], "600 K": [-0.28, -0.16, -0.04, 0.12], "900 K": [-0.48, -0.31, -0.12, 0.08]}, "conductivity_mass_in_electron_masses": {"300 K": [1.4, 1.4, 1.5, 1.8], "600 K": [1.7, 1.7, 1.7, 2.0], "900 K": [2.0, 2.0, 2.0, 2.2]}, "seebeck_mass_in_electron_masses": {"300 K": [1.9, 1.9, 2.0, 2.9], "600 K": [2.4, 2.4, 2.5, 3.0], "900 K": [2.7, 2.7, 2.8, 2.9]}, "highest_power_factor_over_relaxation_time_1e10_W_per_m_K2_s": {"300 K": 11, "600 K": 31, "900 K": 47}, "doping_at_that_power_factor_per_cm3": {"300 K": 1e+21, "600 K": 1e+21, "900 K": 1e+21}, "seebeck_coefficient_at_that_power_factor_microvolt_per_K": {"300 K": 83, "600 K": 147, "900 K": 190}, "with_a_coefficient_of_at_least_100_microvolt_per_K": {"highest_power_factor_over_relaxation_time_1e10_W_per_m_K2_s": {"300 K": 9.0}, "doping_at_that_power_factor_per_cm3": {"300 K": 5e+20}, "seebeck_coefficient_at_that_power_factor_microvolt_per_K": {"300 K": 100}}, "gap_of_these_bands_eV": 5.77}, "structure": {"cell": {"a": 6.555, "b": 6.573, "c": 4.619, "beta": 130.81}, "sites": [["P", "4a", 0, 0.1399, 0], ["O", "4a", 0.0717, 0.0609, 0.7476], ["N", "4a", 0.1921, 0.3201, 0.2515]], "relaxed_in": "r²SCAN", "starting_structure": "a calculated one from the Alexandria database"}, "ground_state": {"method": "r²SCAN", "program": "dft", "energy_above_hull_meV_per_atom": 0, "magnetic_order": "none"}, "notes_on_the_results": {"notes": ["The bands have a gap of 5.77 eV, against a gap of 5.77 eV without spin–orbit coupling.", "Within 0.3 eV of their top, the valence bands have maxima at the zone-boundary point k = (0, 1, 0) (one valley). Here k is in the reciprocal axes of the conventional cell. Valleys with a barrier of under 15 meV between them count as one.", "The highest power factor is sought among the dopings of 10¹⁷ to 10²¹ per cm³ that give the coefficient the carriers' own sign, and leave the Fermi level within 0.5 eV of the gap. At 300, 600 and 900 K it is still rising at one of those limits. At 300 K its coefficient is under 100 μV/K in size, so the carriers' own conduction of heat would leave a poor thermoelectric."]}, "run_times": {"this_property": ["r²SCAN+SOC single point with band energies, 2 runs (6 atoms, 5×5×5 k-mesh): 8 s (bands at 197 k-points) and 10 s (bands at 150 k-points) on 16 vCPUs (AMD EPYC).", "BoltzTraP2, band interpolation and Boltzmann transport (6 atoms, 8 bands, 307 irreducible k-points): 7 s on 4 vCPUs (Intel Xeon).", "BoltzTraP2, band interpolation and search for valleys (6 atoms, 8 bands, 307 irreducible k-points): 3 s on 4 vCPUs (Intel Xeon).", "Together these used 5.5 vCPU-minutes."]}}